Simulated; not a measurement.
{"material": "P4/mbm Hf₃Si₂(100) on P6₃/m Nb₃Te₄(10-10)", "family": "joints between two conductors", "design": {"substrate": "Nb3Te4", "film": "Hf3Si2", "fit": 1}, "method": "One abrupt interface between two stoichiometric slabs in vacuum, at 0 K, with the film strained to the substrate. Indices are on the axes of each space group's standard setting. Each crystal was relaxed beforehand in r²SCAN+rVV10 in VASP. The learned potential PET-MAD ranked its faces and endings, and with D3 chose the arrangement, and but for magnetic metals and some other magnets set the film's thinning and inner displacements and each slab's far face, which DFT holds as they are. r²SCAN+rVV10 in our DFT code (PAW, 480 eV, dipole correction) relaxed up to 6 Å on each side of the interface, and the same atoms of each slab alone, for up to three pairs of endings. The values are those of the pair with the highest work of separation less the cost of its two cuts, which is the potential's less what the bare slabs gain in DFT.", "check_against_measurements": {"summary": "The works were compared with published values for 30 pairs. The 6 pairs of solid elements, whose values rest on estimated surface energies, were 0.27 J/m² off (root mean square), but the 24 of a metal on a carbide, nitride or boride, mostly measured as liquid drops and then raised by 28% (the median by which the solid metals' calculated surface energies exceed their liquids' measured surface tensions), were 1.3 J/m² too high on average, and their differences hardly beat predicting none (1.15 against 1.26 J/m²). The work functions of 41 faces, nearly all of elements, were 0.31 eV off, and 0.11 eV too low on average. Works between other compounds, and the distance, are unchecked. About a fifth of the library was added after this comparison: most of its magnets, ordered alloys and semimetals, every crystal of over 24 atoms, and those with Pr, Nd or a noble gas.", "properties": {"work of separation": {"bar": "missed, with an error in a change of 1.18 J/m², against a bar of 0.45 and 1.44 for predicting no change", "least_change_taken_as_resolved": "1.45 J/m²"}, "contact potential": {"bar": "missed, with an error in a change of 0.41 eV, against a bar of 0.30 and 0.82 for predicting no change", "least_change_taken_as_resolved": "0.45 eV"}}}, "warnings": ["Nothing tests how far the two crystals would react in time, or whether this interface could be grown. Other faces, endings or oxygen contents can give very different values."], "substrate": {"formula": "Nb3Te4", "space_group": "P6_3/m", "lattice_lengths_A": [10.752, 10.752, 3.648], "face": "(10-10)", "cells_in_the_ending": 1, "outer_planes_before_relaxing": "Nb, Te at 0.3 Å, Te at 1.5 Å, Nb at 1.9 Å", "on_the_relaxed_bare_face": "each element's outermost atom lies at a depth of 0.0 Å for Nb and 0.0 Å for Te", "bare_work_function_eV": 3.67}, "film": {"formula": "Hf3Si2", "space_group": "P4/mbm", "lattice_lengths_A": [6.986, 6.986, 3.644], "face": "(100)", "cells_in_the_ending": 1, "outer_planes_before_relaxing": "Hf, Si at 0.9 Å, Hf at 1.2 Å, Hf at 2.3 Å", "on_the_relaxed_bare_face": "each element's outermost atom lies at a depth of 0.0 Å for Hf and 0.7 Å for Si", "note": "The lattice lengths are the unstrained crystal's, and the bare levels the strained film's.", "bare_work_function_eV": 3.5}, "fit": "3 cells of Hf₃Si₂(100) on 2 of Nb₃Te₄(10-10), with [010] along [0001], in 78.5 Å² and 116 atoms; the film is strained by +4.4% and −1.7% in the plane and −0.1% along its normal", "values": {"work_of_separation_J_per_m2": 2.2, "shortest_distance_across_A": 2.7, "contact_potential_eV": -0.18}, "standard_errors": {}, "definitions": {"work_of_separation_J_per_m2": "The energy to part the interface into two relaxed slabs, with the film still strained.", "shortest_distance_across_A": "The shortest distance between an atom of the substrate and one of the film.", "contact_potential_eV": "The film's work function less the substrate's, on the bare faces that join."}, "search": ["the learned potential PET-MAD, with D3's dispersion, relaxed 48 placings of 6 pairs of endings, and has a work of separation of 2.34 J/m² for this one", "Nb₃Te₄ ends, before relaxing and in one cell of its face, in Nb, Te at 0.3 Å, Te at 1.5 Å, Nb at 1.9 Å", "Hf₃Si₂ ends, before relaxing and in one cell of its face, in Hf, Si at 0.9 Å, Hf at 1.2 Å, Hf at 2.3 Å"], "other_endings": ["in the same DFT with Nb₃Te₄ ending in Te, Te₂ at 0.6 Å, Nb at 1.1 Å, Nb₂ at 2.1 Å, which ranks 0.42 J/m² behind: contact potential −1.24 eV and work of separation 1.77 J/m², with a bare work function of 4.74 eV for Nb₃Te₄ and Hf–Te nearest across (its joined cell's furthest atom, of Te, moved 0.33 Å)", "in the same DFT with Hf₃Si₂ ending in Hf, Si at 0.3 Å, Hf at 1.2 Å, Si at 2.1 Å, which ranks 0.51 J/m² behind: contact potential +0.27 eV and work of separation 1.83 J/m², with a bare work function of 3.94 eV for Hf₃Si₂ and Si–Nb nearest across (its joined cell's furthest atom, of Nb, moved 0.58 Å)"], "bonding": "shortest distance across 2.70 Å (Si–Nb, the film's atom first); contacts within 1.17 times their covalent radii and 0.7 Å of both atoms' shortest: Si–Nb 2.5 per nm² at 2.70–2.79 Å, Hf–Nb 7.6 per nm² at 2.84–3.38 Å, Hf–Te 7.6 per nm² at 2.86–3.27 Å", "structure": {"cell_A": [[7.296, 0.0, 0.0], [0.0, 10.752, 0.0], [0.0, 0.0, 44.8]], "symbols": "Te Te Te Nb Nb Nb Nb Te Te Te Nb Te Te Nb Te Te Te Nb Nb Nb Nb Te Te Te Nb Te Te Nb Te Te Te Nb Nb Nb Nb Te Te Te Nb Te Te Nb Te Te Te Nb Nb Nb Nb Te Te Te Nb Te Te Nb Si Hf Hf Si Hf Si Hf Hf Si Hf Si Hf Hf Si Hf Si Hf Hf Si Hf Si Hf Hf Si Hf Si Hf Hf Si Hf Si Hf Hf Si Hf Si Hf Hf Si Hf Si Hf Hf Si Hf Si Hf Hf Si Hf Si Hf Hf Si Hf Si Hf Hf Si Hf", "substrate_atoms": 56, "positions_from_the_learned_potential_A": [[2.74, 1.99, 6.79], [0.91, 5.29, 7.11], [0.91, 9.3, 7.3], [2.74, 7.31, 8.03], [0.91, 1.36, 8.76], [2.74, 3.82, 8.87], [0.91, 8.43, 9.99], [2.73, 6.37, 10.59], [2.74, 10.64, 10.43], [0.91, 3.15, 10.87], [0.91, 0.67, 12.57], [0.91, 8.65, 12.91], [2.74, 2.1, 14.12], [2.74, 10.09, 14.46], [2.74, 7.54, 16.05], [0.91, 0.0, 16.62], [0.91, 4.26, 16.65], [2.74, 2.2, 17.12], [0.91, 6.91, 18.06], [2.74, 9.21, 18.28], [0.89, 3.16, 19.24], [2.73, 1.14, 19.71], [2.73, 5.37, 19.7], [0.92, 8.62, 20.29], [0.93, 6.0, 21.83], [0.77, 3.17, 22.27], [2.79, 7.7, 23.37], [2.69, 4.77, 23.56], [6.39, 1.99, 6.79], [4.56, 5.29, 7.11], [4.56, 9.3, 7.3], [6.39, 7.31, 8.03], [4.56, 1.36, 8.76], [6.38, 3.82, 8.87], [4.56, 8.43, 9.99], [6.38, 6.37, 10.59], [6.39, 10.64, 10.43], [4.56, 3.15, 10.87], [4.56, 0.67, 12.57], [4.56, 8.65, 12.91], [6.38, 2.1, 14.12], [6.38, 10.09, 14.46], [6.38, 7.54, 16.05], [4.56, 0.0, 16.62], [4.56, 4.26, 16.65], [6.38, 2.2, 17.12], [4.56, 6.91, 18.06], [6.38, 9.21, 18.28], [4.57, 3.18, 19.23], [6.37, 1.12, 19.69], [6.4, 5.37, 19.71], [4.56, 8.63, 20.28], [4.58, 6.05, 21.78], [4.52, 3.24, 22.21], [6.43, 7.53, 23.25], [6.2, 4.65, 23.92], [3.9, 6.24, 38.01], [5.81, 8.03, 37.61], [2.34, 8.03, 36.71], [0.15, 6.24, 36.4], [4.7, 6.24, 35.42], [1.95, 6.24, 34.64], [7.11, 8.03, 34.27], [3.43, 8.03, 33.19], [5.6, 6.25, 32.87], [1.06, 6.24, 32.0], [3.81, 6.24, 31.13], [5.96, 8.03, 30.78], [2.31, 8.04, 29.73], [0.17, 6.24, 29.41], [4.71, 6.23, 28.54], [1.98, 6.23, 27.68], [7.1, 8.05, 27.37], [3.46, 8.04, 26.29], [5.59, 6.2, 26.0], [0.97, 6.32, 25.17], [3.9, 9.83, 38.01], [5.81, 0.87, 37.61], [2.34, 0.87, 36.71], [0.15, 9.83, 36.4], [4.7, 9.83, 35.42], [1.95, 9.83, 34.64], [7.11, 0.87, 34.27], [3.43, 0.87, 33.19], [5.6, 9.83, 32.87], [1.06, 9.82, 32.0], [3.81, 9.82, 31.13], [5.96, 0.86, 30.78], [2.31, 0.86, 29.72], [0.17, 9.84, 29.39], [4.69, 9.85, 28.52], [1.95, 9.82, 27.6], [7.12, 0.85, 27.27], [3.43, 0.85, 26.25], [5.55, 9.82, 25.91], [0.91, 9.7, 25.03], [3.9, 2.66, 38.01], [5.81, 4.45, 37.61], [2.34, 4.45, 36.71], [0.15, 2.66, 36.4], [4.7, 2.66, 35.42], [1.95, 2.66, 34.64], [7.11, 4.45, 34.27], [3.43, 4.45, 33.19], [5.6, 2.66, 32.87], [1.06, 2.65, 32.0], [3.81, 2.66, 31.13], [5.96, 4.45, 30.78], [2.31, 4.43, 29.74], [0.17, 2.64, 29.39], [4.72, 2.62, 28.48], [1.97, 2.64, 27.64], [7.11, 4.44, 27.36], [3.52, 4.41, 26.28], [5.65, 2.69, 25.81], [1.04, 2.68, 25.07]], "relaxed_positions_A": [[2.74, 1.99, 6.79], [0.91, 5.29, 7.11], [0.91, 9.3, 7.3], [2.74, 7.31, 8.03], [0.91, 1.36, 8.76], [2.74, 3.82, 8.87], [0.91, 8.43, 9.99], [2.73, 6.37, 10.59], [2.74, 10.64, 10.43], [0.91, 3.15, 10.87], [0.91, 0.67, 12.57], [0.91, 8.65, 12.91], [2.74, 2.1, 14.12], [2.74, 10.09, 14.46], [2.74, 7.54, 16.05], [0.91, 0.0, 16.62], [0.91, 4.26, 16.65], [2.74, 2.2, 17.12], [0.91, 6.91, 18.06], [2.74, 9.21, 18.28], [0.9, 3.15, 19.21], [2.74, 1.12, 19.7], [2.73, 5.37, 19.72], [0.91, 8.6, 20.29], [0.93, 5.99, 21.85], [0.84, 3.19, 22.28], [2.79, 7.7, 23.4], [2.76, 4.78, 23.61], [6.39, 1.99, 6.79], [4.56, 5.29, 7.11], [4.56, 9.3, 7.3], [6.39, 7.31, 8.03], [4.56, 1.36, 8.76], [6.38, 3.82, 8.87], [4.56, 8.43, 9.99], [6.38, 6.37, 10.59], [6.39, 10.64, 10.43], [4.56, 3.15, 10.87], [4.56, 0.67, 12.57], [4.56, 8.65, 12.91], [6.38, 2.1, 14.12], [6.38, 10.09, 14.46], [6.38, 7.54, 16.05], [4.56, 0.0, 16.62], [4.56, 4.26, 16.65], [6.38, 2.2, 17.12], [4.56, 6.91, 18.06], [6.38, 9.21, 18.28], [4.57, 3.15, 19.21], [6.38, 1.1, 19.69], [6.41, 5.35, 19.72], [4.57, 8.62, 20.28], [4.62, 6.09, 21.8], [4.56, 3.27, 22.19], [6.45, 7.55, 23.29], [6.26, 4.67, 23.9], [3.85, 6.26, 38.07], [5.76, 8.05, 37.68], [2.3, 8.05, 36.78], [0.1, 6.26, 36.46], [4.65, 6.26, 35.48], [1.91, 6.26, 34.7], [7.06, 8.05, 34.33], [3.39, 8.05, 33.26], [5.55, 6.27, 32.93], [1.02, 6.26, 32.06], [3.77, 6.26, 31.19], [5.91, 8.05, 30.85], [2.27, 8.07, 29.77], [0.12, 6.26, 29.47], [4.65, 6.26, 28.57], [1.94, 6.26, 27.74], [7.04, 8.07, 27.41], [3.44, 8.09, 26.33], [5.53, 6.17, 26.01], [0.98, 6.31, 25.22], [3.85, 9.85, 38.07], [5.76, 0.88, 37.68], [2.3, 0.89, 36.78], [0.1, 9.84, 36.46], [4.65, 9.85, 35.48], [1.91, 9.85, 34.7], [7.06, 0.89, 34.33], [3.39, 0.88, 33.26], [5.55, 9.85, 32.93], [1.02, 9.84, 32.06], [3.77, 9.84, 31.19], [5.91, 0.88, 30.85], [2.27, 0.88, 29.76], [0.11, 9.85, 29.44], [4.65, 9.89, 28.57], [1.9, 9.85, 27.64], [7.07, 0.87, 27.31], [3.42, 0.88, 26.27], [5.53, 9.84, 25.93], [0.89, 9.67, 25.09], [3.85, 2.68, 38.07], [5.76, 4.47, 37.68], [2.3, 4.47, 36.78], [0.1, 2.68, 36.46], [4.65, 2.68, 35.48], [1.91, 2.68, 34.7], [7.06, 4.47, 34.33], [3.39, 4.47, 33.26], [5.55, 2.68, 32.93], [1.02, 2.67, 32.06], [3.77, 2.67, 31.19], [5.91, 4.46, 30.85], [2.28, 4.45, 29.78], [0.11, 2.66, 29.43], [4.66, 2.64, 28.53], [1.92, 2.66, 27.68], [7.1, 4.48, 27.41], [3.47, 4.43, 26.34], [5.64, 2.76, 25.82], [1.0, 2.73, 25.1]], "largest_force_eV_per_A": 0.027}, "run_times": ["structure search with the learned potential PET-MAD and D3 (116 atoms): 169 s on 16 vCPUs (Intel Xeon).", "r²SCAN+rVV10 relaxation of a slab in our DFT code, 7 runs (56 to 116 atoms): 48 to 706 s each on 16 vCPUs (AMD EPYC, Intel Xeon).", "r²SCAN+rVV10 single point of a slab in our DFT code, 3 runs (116 atoms): 215 to 424 s each on 60 vCPUs (AMD EPYC, Intel Xeon).", "r²SCAN+rVV10 single point of a slab in our DFT code, 4 runs (56 to 60 atoms): 62 to 246 s each on 16 vCPUs (AMD EPYC, Intel Xeon)."]}